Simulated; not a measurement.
{"case": "In in place of Ge at the interface of NiGe(212) on Ge(001)", "method": "The results below are calculated by density functional theory, and not measured. Each follows the name of its functional. The learned potential PET-MAD relaxed 271 starting structures. From its lowest and displacements of the best, r²SCAN in our DFT code (PAW, 500 eV, Gaussian smearing of 0.1 eV) relaxed 26 to 0.02 eV/Å on a shifted 3×3 k-mesh, and gave the listed sites' values on 6×5. The slab has a dipole correction. Its two ends are held, at the distance that PET-MAD's relaxation or else the clean cell gave, unless r²SCAN's stress across it was over 0.3 GPa and so reset that. HSE06, also in our DFT code, ran on the whole cell at r²SCAN's structures. Its value is its difference from r²SCAN on 2×2, added to r²SCAN's. Taking that on 2×2 with another shift instead moves the energies and shifts that are given by up to 0.03 eV. For 3 of HSE06's sites our DFT code warned that a state with a gap or unpaired electrons might lie lower, which wasn't pursued. Band edges are the bulk crystal's in the same functional, placed in the cell by the potential at its atoms. For the lower density, only each region's lowest site, and any undistorted rival of a distorted one, were relaxed again by r²SCAN in a wider cell, with spin where they had it and values on 2×4. The meshes leave a change of under about 0.03 eV between the densities unresolved. A site has spin only where a moment is given. Nothing has spin–orbit coupling.", "check_against_measurements": "This method failed its check against measurements: r²SCAN missed 14 segregation and partition energies at silicides and germanides by 0.46 eV (root mean square), against 0.28 eV for guessing zero, though nearly all of those rest on one study each and about half weren't at equilibrium. Its shifts at the lowest site missed 22 measured changes in the effective barrier, mostly at unknown densities of dopant, by 0.26 eV, against 0.29 eV for guessing no change, and had the right sign for only 11 of the 15 that were 0.1 eV or more. No measurement tested the segregation energy from the semiconductor's interior, which site is lowest, the barriers themselves, or any value in HSE06 or at the lower density.", "numerical_checks": "In 24 cases at contacts, r²SCAN single points in VASP came within 0.08 eV of our DFT code's for one segregation energy each and any shift, and a finer k-mesh moved those by up to 0.04 eV. A longer search found no lower site for that energy but for a form of Se in Si that only a dense sheet can take. A slab thinner by a fifth moved four dopants' energies at one contact by up to 0.07 eV from the semiconductor's interior and 0.13 eV from the metal's.", "limits": "This is one ordered interface at 0 K, with one dopant atom in each cell. It has no steps, dislocations, vacancies, clusters or second phases, which can dominate a real sample, and nothing tests whether so much of the dopant would dissolve.", "interface": "Calculated figures here are r²SCAN's, unless another method is named. NiGe (MnP type, space group Pnma, with a = 5.31, b = 3.45 and c = 5.80 Å before straining) is laid with its (212) face on Ge(001), and its [−1 0 1] direction along the semiconductor's [1 −1 0]. The semiconductor has r²SCAN's own lattice, and the contact is strained to fit it, by +2.1% along that direction and +1.1% across it, with a shear strain of 2.2%. That leaves it under a mean tension of 3.5 GPa, which a relaxed film lacks. That stress lowers a dopant's energy inside the contact by about 0.11 eV for each 5 Å³ that it adds, and does the opposite for one that shrinks the crystal. This orientation was picked because it fits a small cell, and needn't be the one in which a real film grows. The Ge ends in a plane of 3 Ge (a whole one has 4), with 1 bond between those atoms. The next plane has 1 Ni, and the one over it 4 Ni and 4 Ge. At the interface, 1 Ni lies off the contact's own sites, and is counted with it. The bonds from the semiconductor to the contact, up to 1.2 times the sum of the covalent radii, are 10 Ge–Ni of 2.33 to 2.55 Å and 3 Ge–Ge of 2.63 to 2.83 Å. The slab has 30 Å of the semiconductor under 17 Å of the contact. The contact's far face is held on the strained crystal's sites, and is bare. Hydrogen closes every bond of the semiconductor's far face. The learned potential PET-MAD searched over where each crystal ends and how the two lie, with single atoms of Ni and Ge added or removed, and r²SCAN relaxed 10 of its lowest structures. The lowest of those was taken. Short anneals with that potential then found no lower arrangement of the same atoms. The search may have missed a lower structure, and kept only abrupt ones, so any mixing or further reaction of the two crystals is left out. The structure wasn't compared with a measured one.", "definitions": "The segregation energy is that of the cell with In on the lowest site found at the interface, less that with it on the lowest found in one side's interior, both in place of Ge. It is negative where the dopant prefers the interface, which reaches from about 3.6 Å under the boundary to 3.9 Å over it. The boundary is the height at which Ge, below, meets NiGe. The energies in sites count from that lowest site at the interface. Every cell is neutral and has one dopant, so in an interior too the dopants form a sheet. Its carriers can pass to the other side, 1 to 2 nm away, so that reference isn't a bulk crystal's at a set Fermi level. The shift is the doped cell's barrier for electrons less the clean cell's, from the electrostatic potential at the deep atoms of each side, so that it includes any band bending in the first 1 to 2 nm. The barrier for holes changes by as much the other way. A barrier lies between the Fermi level and a band edge of bulk Ge, and is negative where the Fermi level is in that band. In was also tried in place of Ni or as an interstitial, with DFT only where the potential put that near the lowest. Sites that replace different atoms are compared at the chemical potentials that the crystals Ge and NiGe set.", "warnings": ["HSE06 had a coarse k-mesh here, on which other contacts' shifts were up to about 0.1 eV off.", "In r²SCAN the fit leaves NiGe under a mean tension of 3.5 GPa, which can move a misfitting dopant's energy there by tenths of an eV from a relaxed film's.", "Some of these results are doubtful; see the notes after them."], "dopant_density_in_1e14_per_cm2": 1.55, "segregation_energy_eV": {"from the interior of Ge": {"r2SCAN": -0.87, "HSE06": -1.07}, "from the interior of NiGe": {"r2SCAN": -0.48, "HSE06": -0.47}}, "electron_barrier_shift_eV": {"r2SCAN": 0.03, "HSE06": 0.04}, "lowest_site_at_the_interface": {"relaxed_in": "r2SCAN", "place": "the third atomic layer of NiGe", "sort": "in place of Ge", "height_over_the_boundary_A": 2.1, "neighbours": "6 Ni at 2.52 to 2.91 Å", "replaces_atom": 110}, "partition_energy_eV": {"inside NiGe less inside Ge": {"r2SCAN": -0.39, "HSE06": -0.61}}, "barriers_eV": {"r2SCAN": {"clean": {"for electrons": 0.35, "for holes": 0.01}, "doped": {"for electrons": 0.38, "for holes": -0.02}}, "HSE06": {"clean": {"for electrons": 0.61, "for holes": 0.13}, "doped": {"for electrons": 0.65, "for holes": 0.09}}}, "at_a_lower_density_in_r2SCAN": {"dopant_density_in_1e14_per_cm2": 0.78, "segregation_energy_eV": {"from the interior of Ge": -0.91, "from the interior of NiGe": -0.53}, "electron_barrier_shift_eV": 0.0, "neighbours_at_the_interface": "6 Ni at 2.53 to 2.91 Å"}, "sites": [{"relaxed_in": "r2SCAN", "place": "the interior of Ge", "sort": "in place of Ge", "height_over_the_boundary_A": -14.2, "neighbours": "4 Ge at 2.56 to 2.58 Å", "replaces_atom": 51, "counts_as_the_interface": false, "energy_eV": {"r2SCAN": 0.87, "HSE06": 1.07}, "raises_the_upper_ends_levels_against_the_lowers_by_eV": {"r2SCAN": -0.15}}, {"relaxed_in": "r2SCAN", "place": "the seventh atomic layer of Ge", "sort": "in place of Ge", "height_over_the_boundary_A": -8.6, "neighbours": "4 Ge at 2.57 to 2.58 Å", "replaces_atom": 55, "counts_as_the_interface": false, "energy_eV": {"r2SCAN": 0.84}}, {"relaxed_in": "r2SCAN", "place": "the third atomic layer of Ge", "sort": "in place of Ge", "height_over_the_boundary_A": -2.6, "neighbours": "4 Ge at 2.59 to 2.65 Å", "replaces_atom": 84, "counts_as_the_interface": true, "energy_eV": {"r2SCAN": 0.33, "HSE06": 0.44}, "electron_barrier_shift_eV": {"r2SCAN": 0.09, "HSE06": 0.18}}, {"relaxed_in": "r2SCAN", "place": "the second atomic layer of Ge", "sort": "in place of Ge", "height_over_the_boundary_A": -1.3, "neighbours": "2 Ni at 2.60 to 2.72 Å and 4 Ge at 2.62 to 3.08 Å", "replaces_atom": 81, "counts_as_the_interface": true, "energy_eV": {"r2SCAN": 0.09}, "electron_barrier_shift_eV": {"r2SCAN": 0.06}}, {"relaxed_in": "r2SCAN", "place": "the first atomic layer of Ge", "sort": "in place of Ge", "height_over_the_boundary_A": 0.1, "neighbours": "2 Ni at 2.51 to 2.60 Å and 2 Ge at 2.61 to 2.95 Å", "replaces_atom": 91, "counts_as_the_interface": true, "energy_eV": {"r2SCAN": 0.02, "HSE06": 0.06}, "electron_barrier_shift_eV": {"r2SCAN": -0.01, "HSE06": 0.0}}, {"relaxed_in": "r2SCAN", "place": "the second atomic layer of NiGe", "sort": "in place of Ge", "height_over_the_boundary_A": 1.3, "neighbours": "4 Ni at 2.57 to 2.64 Å and 4 Ge at 2.81 to 2.90 Å", "replaces_atom": 101, "counts_as_the_interface": true, "energy_eV": {"r2SCAN": 0.1}, "electron_barrier_shift_eV": {"r2SCAN": -0.01}}, {"relaxed_in": "r2SCAN", "place": "the third atomic layer of NiGe", "sort": "in place of Ge", "height_over_the_boundary_A": 2.1, "neighbours": "6 Ni at 2.52 to 2.91 Å", "replaces_atom": 110, "counts_as_the_interface": true, "energy_eV": {"r2SCAN": 0.0, "HSE06": 0.0}, "electron_barrier_shift_eV": {"r2SCAN": 0.03, "HSE06": 0.04}}, {"relaxed_in": "r2SCAN", "place": "the interior of NiGe", "sort": "in place of Ge", "height_over_the_boundary_A": 8.2, "neighbours": "6 Ni at 2.52 to 2.67 Å and 1 Ge at 2.88 Å", "replaces_atom": 134, "counts_as_the_interface": false, "energy_eV": {"r2SCAN": 0.49}}, {"relaxed_in": "r2SCAN", "place": "the interior of NiGe", "sort": "in place of Ge", "height_over_the_boundary_A": 9.2, "neighbours": "6 Ni at 2.54 to 2.64 Å and 2 Ge at 2.89 to 2.96 Å", "replaces_atom": 143, "counts_as_the_interface": false, "energy_eV": {"r2SCAN": 0.48, "HSE06": 0.47}}], "change_in_an_electrons_potential_energy": {"about": "In r²SCAN, with the dopant on that lowest site: the median over the other atoms in slices of 4 Å, against the deep atoms of Ge.", "height_over_the_boundary_A": [-29, -26, -22, -19, -14, -10, -6, -2, 2, 6, 10, 14, 17], "eV": [0.0, 0.0, 0.0, 0.0, 0.0, 0.0, 0.01, 0.01, 0.03, -0.01, -0.02, -0.03, -0.03]}, "structures": {"about": "Cartesian positions in Å, both relaxed in r²SCAN. The doped one has the lowest site at the interface, and began from PET-MAD's relaxed structure. Atoms count from 1.", "cell": [[-8.0261, 0.0, 0.0], [-4.013, -8.0261, 0.0], [0.0, 0.0, 61.3178]], "boundary_z": 37.63, "held_atoms": [1, 2, 8, 9, 15, 16, 22, 23, 29, 30, 31, 32, 33, 34, 35, 36, 161, 164, 165, 169, 170, 171, 172, 173, 174, 175, 176], "clean": ["Ge -8.327 -8.018 7.884", "Ge -7.975 -6.011 9.213", "Ge -1.960 -1.998 10.627", "Ge -6.022 -8.018 12.041", "Ge -8.028 -4.005 13.458", "Ge -8.022 -1.999 14.876", "Ge -6.016 -6.011 16.294", "Ge -4.314 -8.018 7.884", "Ge -3.962 -6.011 9.213", "Ge -5.973 -1.998 10.627", "Ge -10.035 -8.018 12.041", "Ge -4.015 -4.005 13.458", "Ge -4.009 -1.999 14.876", "Ge -10.029 -6.011 16.294", "Ge -4.315 -4.005 7.884", "Ge -3.962 -1.998 9.213", "Ge -9.986 -6.011 10.627", "Ge -2.009 -4.005 12.041", "Ge -8.028 -8.018 13.458", "Ge -8.022 -6.012 14.875", "Ge -2.003 -1.999 16.295", "Ge -8.328 -4.005 7.884", "Ge -7.975 -1.998 9.213", "Ge -5.973 -6.011 10.627", "Ge -6.022 -4.005 12.041", "Ge -4.015 -8.018 13.458", "Ge -4.009 -6.012 14.875", "Ge -6.016 -1.999 16.295", "H -9.834 -8.018 7.622", "H -7.677 -8.018 6.501", "H -11.690 -8.018 6.501", "H -5.821 -8.017 7.622", "H -5.822 -4.005 7.623", "H -3.665 -4.005 6.501", "H -9.835 -4.005 7.624", "H -7.679 -4.005 6.500", "Ge -6.015 -4.005 17.713", "Ge -4.008 -8.018 19.131", "Ge -4.008 -6.013 20.551", "Ge -6.014 -1.999 21.969", "Ge -10.027 -8.019 23.389", "Ge -4.007 -4.003 24.806", "Ge -4.011 -2.003 26.234", "Ge -10.023 -6.007 27.647", "Ge -1.994 -4.003 29.072", "Ge -8.004 -8.020 30.460", "Ge -2.002 -4.006 17.713", "Ge -8.022 -8.018 19.131", "Ge -8.021 -6.012 20.551", "Ge -2.001 -1.997 21.968", "Ge -6.014 -8.020 23.393", "Ge -8.021 -4.004 24.802", "Ge -8.017 -2.002 26.226", "Ge -6.014 -6.004 27.632", "Ge -6.019 -4.021 29.079", "Ge -4.020 -8.000 30.472", "Ge -6.015 -8.018 17.712", "Ge -8.022 -4.006 19.133", "Ge -8.021 -1.998 20.549", "Ge -6.015 -6.014 21.972", "Ge -6.013 -4.005 23.386", "Ge -4.005 -8.019 24.811", "Ge -4.002 -6.007 26.223", "Ge -6.019 -2.006 27.660", "Ge -10.029 -8.014 29.065", "Ge -4.002 -4.009 30.489", "Ge -10.028 -8.018 17.712", "Ge -4.009 -4.006 19.133", "Ge -4.008 -1.998 20.549", "Ge -10.028 -6.012 21.971", "Ge -2.002 -4.002 23.385", "Ge -8.023 -8.022 24.812", "Ge -8.023 -6.008 26.220", "Ge -1.996 -2.002 27.644", "Ge -6.009 -8.009 29.038", "Ge -8.023 -4.017 30.513", "Ge -8.034 -6.051 31.919", "Ge -1.992 -2.015 33.305", "Ge -2.011 0.002 34.707", "Ge -7.992 -3.668 36.175", "Ge -8.164 -0.377 36.301", "Ge -4.005 -6.008 31.919", "Ge -6.003 -1.899 33.290", "Ge -6.072 -0.025 34.925", "Ge -4.024 -4.022 35.978", "Ge -3.429 -2.050 37.419", "Ge -3.994 -1.988 31.882", "Ge -10.035 -6.097 33.370", "Ge -9.957 -4.063 34.710", "Ge -7.950 -7.972 36.207", "Ge -7.044 -6.281 37.838", "Ge -8.019 -1.973 31.887", "Ge -6.021 -5.994 33.326", "Ge -6.053 -3.903 34.651", "Ge -4.537 -5.991 37.373", "Ni -3.204 -5.627 39.341", "Ni -7.289 -4.038 38.423", "Ni -4.328 -7.911 38.760", "Ni -4.584 -1.475 39.584", "Ge -2.176 -1.241 39.582", "Ge -4.894 -3.820 39.074", "Ge -9.565 -4.264 38.578", "Ge -6.861 -1.760 38.917", "Ni -7.002 -0.674 40.966", "Ni -7.122 -7.166 40.094", "Ni -8.598 -2.871 40.408", "Ni -4.529 -4.414 41.367", "Ge -10.191 -4.484 41.231", "Ge -4.729 -6.772 40.774", "Ge -9.454 -7.114 40.092", "Ge -6.961 -4.830 40.625", "Ni -6.887 -3.663 42.636", "Ni -2.888 -2.164 41.725", "Ni -8.452 -5.973 42.143", "Ni -4.403 -7.430 43.036", "Ge -10.069 -7.528 42.881", "Ge -8.555 -1.749 42.454", "Ge -5.249 -2.107 41.848", "Ge -6.780 -7.850 42.342", "Ni -2.790 -5.189 43.443", "Ge -5.151 -5.120 43.577", "Ni -8.927 -2.122 37.745", "Ni -6.776 -6.695 44.350", "Ni -4.292 -0.951 43.841", "Ni -8.276 -2.455 44.701", "Ge -5.925 -2.504 44.584", "Ge -8.430 -4.795 44.142", "Ge -2.634 -2.848 44.004", "Ni -2.655 -1.679 46.018", "Ni -6.696 -0.182 45.124", "Ni -4.187 -3.954 45.522", "Ni -8.161 -5.463 46.401", "Ge -5.807 -5.525 46.289", "Ge -8.330 -7.805 45.856", "Ge -1.021 -0.128 45.258", "Ge -10.541 -5.875 45.690", "Ni -2.521 -4.713 47.698", "Ni -6.574 -3.202 46.813", "Ni -4.065 -6.998 47.196", "Ni -4.039 -0.470 48.115", "Ge -1.688 -0.535 47.999", "Ge -4.190 -2.807 47.545", "Ge -8.928 -3.136 46.936", "Ge -6.416 -0.868 47.391", "Ni -10.414 -7.730 49.405", "Ni -6.454 -6.233 48.504", "Ni -7.957 -1.975 48.898", "Ni -3.908 -3.528 49.793", "Ge -9.568 -3.552 49.637", "Ge -4.073 -5.838 49.193", "Ge -8.797 -6.158 48.640", "Ge -6.293 -3.890 49.076", "Ni -6.317 -2.745 51.091", "Ni -2.323 -1.271 50.255", "Ni -7.833 -4.985 50.593", "Ni -3.788 -6.484 51.423", "Ge -9.451 -6.551 51.407", "Ge -7.968 -0.801 50.918", "Ge -4.679 -1.190 50.347", "Ge -6.164 -6.933 50.762", "Ni -6.199 -5.740 52.740", "Ni -2.194 -4.256 51.807", "Ni -7.706 -8.019 52.254", "Ni -7.701 -1.494 53.126", "Ge -5.348 -1.563 53.013", "Ge -7.874 -3.815 52.664", "Ge -4.553 -4.171 52.068", "Ge -1.996 -1.959 52.549", "Ni -2.071 -0.742 54.432", "Ni -10.135 -7.265 53.550", "Ni -3.611 -3.020 53.935", "Ni -7.586 -4.522 54.818", "Ge -5.234 -4.591 54.704", "Ge -7.746 -6.860 54.256", "Ge -4.461 -7.197 53.663", "Ge -9.975 -4.928 54.111"], "doped": ["Ge -8.327 -8.018 7.810", "Ge -7.975 -6.011 9.140", "Ge -1.959 -1.996 10.556", "Ge -6.020 -8.015 11.973", "Ge -8.026 -4.001 13.392", "Ge -8.020 -1.995 14.813", "Ge -6.013 -6.006 16.234", "Ge -4.314 -8.018 7.811", "Ge -3.962 -6.011 9.140", "Ge -5.972 -1.996 10.556", "Ge -10.033 -8.015 11.973", "Ge -4.013 -4.001 13.392", "Ge -4.007 -1.995 14.812", "Ge -10.026 -6.006 16.233", "Ge -4.315 -4.005 7.811", "Ge -3.962 -1.998 9.140", "Ge -9.985 -6.009 10.556", "Ge -2.007 -4.002 11.972", "Ge -8.026 -8.014 13.393", "Ge -8.020 -6.007 14.812", "Ge -2.000 -1.994 16.234", "Ge -8.328 -4.005 7.811", "Ge -7.975 -1.998 9.140", "Ge -5.972 -6.009 10.556", "Ge -6.020 -4.002 11.972", "Ge -4.013 -8.014 13.393", "Ge -4.007 -6.007 14.812", "Ge -6.013 -1.994 16.234", "H -9.834 -8.018 7.548", "H -7.677 -8.018 6.427", "H -11.690 -8.018 6.427", "H -5.821 -8.017 7.548", "H -5.822 -4.005 7.549", "H -3.665 -4.005 6.427", "H -9.835 -4.005 7.550", "H -7.679 -4.004 6.427", "Ge -6.012 -4.000 17.655", "Ge -4.005 -8.012 19.076", "Ge -4.004 -6.006 20.499", "Ge -6.010 -1.991 21.919", "Ge -10.022 -8.012 23.341", "Ge -4.002 -3.994 24.761", "Ge -4.005 -1.994 26.192", "Ge -10.019 -5.999 27.607", "Ge -1.988 -3.995 29.034", "Ge -7.999 -8.009 30.425", "Ge -1.999 -4.000 17.655", "Ge -8.019 -8.011 19.076", "Ge -8.017 -6.005 20.499", "Ge -1.997 -1.989 21.918", "Ge -6.009 -8.013 23.345", "Ge -8.016 -3.996 24.758", "Ge -8.012 -1.994 26.184", "Ge -6.009 -5.995 27.592", "Ge -6.013 -4.011 29.041", "Ge -4.016 -7.989 30.438", "Ge -6.012 -8.012 17.654", "Ge -8.018 -3.999 19.077", "Ge -8.017 -1.991 20.497", "Ge -6.010 -6.007 21.922", "Ge -6.009 -3.998 23.339", "Ge -4.000 -8.011 24.766", "Ge -3.998 -5.999 26.181", "Ge -6.013 -1.997 27.620", "Ge -10.024 -8.005 29.029", "Ge -3.996 -3.999 30.453", "Ge -10.025 -8.012 17.654", "Ge -4.005 -3.999 19.078", "Ge -4.004 -1.991 20.497", "Ge -10.023 -6.005 21.921", "Ge -1.997 -3.995 23.338", "Ge -8.017 -8.014 24.768", "Ge -8.018 -6.000 26.178", "Ge -1.990 -1.993 27.605", "Ge -6.005 -7.999 29.001", "Ge -8.017 -4.008 30.477", "Ge -8.024 -6.041 31.887", "Ge -1.988 -2.005 33.277", "Ge -1.995 0.012 34.683", "Ge -7.991 -3.640 36.155", "Ge -8.142 -0.373 36.280", "Ge -3.998 -5.995 31.888", "Ge -6.002 -1.893 33.254", "Ge -6.066 -0.016 34.881", "Ge -4.020 -4.017 35.957", "Ge -3.431 -2.036 37.402", "Ge -3.989 -1.978 31.849", "Ge -10.025 -6.082 33.336", "Ge -9.954 -4.052 34.685", "Ge -7.947 -7.971 36.164", "Ge -7.095 -6.277 37.814", "Ge -8.017 -1.964 31.852", "Ge -6.012 -5.981 33.300", "Ge -6.049 -3.889 34.627", "Ge -4.607 -5.993 37.339", "Ni -3.350 -5.486 39.293", "Ni -7.349 -4.038 38.409", "Ni -4.133 -7.885 38.739", "Ni -4.519 -1.603 39.593", "Ge -2.131 -1.226 39.557", "Ge -4.986 -3.826 39.014", "Ge -9.631 -4.210 38.567", "Ge -6.851 -1.807 38.997", "Ni -7.101 -0.748 41.051", "Ni -7.019 -7.182 40.090", "Ni -8.623 -2.888 40.415", "Ni -4.576 -4.373 41.337", "Ge -10.230 -4.503 41.206", "Ge -4.698 -6.770 40.758", "In -9.511 -7.165 39.714", "Ge -7.012 -4.855 40.624", "Ni -6.902 -3.646 42.621", "Ni -2.896 -2.156 41.714", "Ni -8.491 -5.963 42.156", "Ni -4.420 -7.429 43.037", "Ge -10.091 -7.535 42.865", "Ge -8.619 -1.775 42.483", "Ge -5.260 -2.077 41.848", "Ge -6.814 -7.828 42.328", "Ni -2.804 -5.181 43.436", "Ge -5.167 -5.114 43.543", "Ni -8.902 -2.086 37.739", "Ni -6.781 -6.695 44.348", "Ni -4.299 -0.947 43.842", "Ni -8.287 -2.467 44.718", "Ge -5.936 -2.503 44.580", "Ge -8.437 -4.795 44.137", "Ge -2.658 -2.846 43.999", "Ni -2.659 -1.682 46.020", "Ni -6.705 -0.185 45.125", "Ni -4.201 -3.958 45.514", "Ni -8.169 -5.464 46.397", "Ge -5.816 -5.526 46.281", "Ge -8.340 -7.805 45.852", "Ge -1.027 -0.129 45.253", "Ge -10.555 -5.878 45.680", "Ni -2.530 -4.719 47.695", "Ni -6.583 -3.202 46.812", "Ni -4.073 -6.998 47.194", "Ni -4.047 -0.471 48.112", "Ge -1.694 -0.537 47.996", "Ge -4.198 -2.810 47.538", "Ge -8.939 -3.139 46.942", "Ge -6.425 -0.868 47.390", "Ni -10.417 -7.729 49.404", "Ni -6.457 -6.234 48.501", "Ni -7.962 -1.978 48.899", "Ni -3.914 -3.528 49.790", "Ge -9.575 -3.555 49.637", "Ge -4.079 -5.839 49.191", "Ge -8.800 -6.158 48.636", "Ge -6.299 -3.891 49.074", "Ni -6.317 -2.746 51.089", "Ni -2.326 -1.272 50.253", "Ni -7.836 -4.987 50.593", "Ni -3.792 -6.485 51.421", "Ge -9.455 -6.550 51.405", "Ge -7.970 -0.802 50.918", "Ge -4.681 -1.190 50.345", "Ge -6.166 -6.933 50.761", "Ni -6.199 -5.740 52.740", "Ni -2.198 -4.256 51.808", "Ni -7.710 -8.017 52.252", "Ni -7.701 -1.494 53.126", "Ge -5.348 -1.563 53.013", "Ge -7.874 -3.815 52.663", "Ge -4.555 -4.170 52.067", "Ge -1.997 -1.958 52.547", "Ni -2.071 -0.742 54.432", "Ni -10.135 -7.265 53.550", "Ni -3.611 -3.020 53.936", "Ni -7.586 -4.522 54.818", "Ge -5.234 -4.591 54.704", "Ge -7.746 -6.860 54.256", "Ge -4.461 -7.197 53.663", "Ge -9.975 -4.928 54.112"]}, "notes_on_the_results": {"warnings": ["In r²SCAN the Fermi level of the clean and doped cells lies at or past a band edge of Ge. Carriers then limit the shift, which depends on the method's gap and the slab's thickness."]}, "run_times": ["r²SCAN relaxation in our DFT code, 28 runs (176 to 177 atoms): 629 to 1,937 s each on 16 vCPUs (AMD EPYC).", "search of the dopant's sites with the learned potential PET-MAD (176 atoms): 917 s on 16 vCPUs (AMD EPYC).", "r²SCAN single point in our DFT code, 14 runs (2 to 176 atoms): 5 to 221 s each on 16 vCPUs (AMD EPYC).", "r²SCAN single point in our DFT code, 17 runs (176 to 352 atoms): 300 to 1,350 s each on 32 vCPUs (AMD EPYC).", "HSE06 single point in our DFT code, 12 runs (176 atoms): 399 to 727 s each on 32 vCPUs (AMD EPYC).", "r²SCAN relaxation in our DFT code, 4 runs (352 atoms): 952 to 1,037 s each on 60 vCPUs (AMD EPYC, Intel Xeon).", "r²SCAN band edges of a bulk crystal in our DFT code, 2 runs (2 atoms): 6 to 7 s each on 16 vCPUs (AMD EPYC).", "HSE06 band edges of a bulk crystal in our DFT code (2 atoms): 9 s on 16 vCPUs (AMD EPYC)."]}